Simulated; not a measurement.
{"formula": "BaMgHgF6", "space_group": "Imma", "property": "orbital make-up of the electronic states", "method": {"name": "r²SCAN, with Löwdin's projections of the states", "program": "our DFT code", "known_error": "In our tests on 61 crystals, our DFT code and VASP agreed within 0.05 eV on a centre and 1 point on a share nine times in ten, but another choice of orbitals often changes a share by 10 to 60% of itself, and typically moves a centre by 0.1 eV, or by 0.3 for an early metal's d and 0.7 for a metal's p."}, "notes": ["Our DFT code projects the states on free atoms' orbitals, made orthogonal by Löwdin's method, and our own script averages over energy, so counts and shares are approximate.", "A shell's centre is the mean energy of the middle 80% of its filled states, over all its element's atoms, and its marks are the means around their 10% and 90% points. Its count includes its share of the bonds, so a formally empty shell has one too.", "What a shell has below the lowest energy that is counted, as in the 2s bands of N, O and F, is left out, so its count can be short.", "Energies are from the valence-band top, and states are counted down to −12 eV, or −17 for Ba 5p and Hg 5d. A shell may have gaps between its marks, so its centre is a mean and needn't be a level. Weight in a distant band can pull a mark far out, and the centre too.", "The shares of the highest filled and the lowest empty state are means over any states that are degenerate with them. Those within 0.3 eV can differ, since a flatter band nearby can outweigh that state.", "The empty d shell of Ba is projected on for the shares, and not for the counts.", "The d shell of Ba is wide enough to take in part of the neighbours' states, so its weight in the filled states can be too high.", "These states are calculated without spin–orbit coupling, which would split Ba 5p and Hg 5d.", "The remaining notes are on the crystal's structure and ground state.", "The gap of a halide in r²SCAN is typically 25 to 35% too narrow, by our tests.", "With spin–orbit coupling a gap in r²SCAN is usually too narrow, so it needn't be nearer the real one than the gap without."], "caution": "Some of these results are doubtful; see the notes after them.", "values": {"filled_shells": {"Ba 5p": {"electrons_per_atom": 6.0, "centre_eV": -9.09, "lower_mark_eV": -9.2, "upper_mark_eV": -8.1}, "Hg 5d": {"electrons_per_atom": 9.9, "centre_eV": -3.58, "lower_mark_eV": -4.6, "upper_mark_eV": -1.0}, "F 2p": {"electrons_per_atom": 5.8, "centre_eV": -1.76, "lower_mark_eV": -3.7, "upper_mark_eV": -0.6}}, "shares_within_0.3_eV_of_the_valence_band_top_percent": {"F 2p": 74, "Hg 5d": 24, "the rest": 1}, "shares_within_0.3_eV_of_the_conduction_band_bottom_percent": {"F 2p": 19, "Ba 5d": 1, "the rest": 80}, "shares_of_the_highest_filled_state_percent": {"F 2p": 71, "Hg 5d": 28, "the rest": 1}, "shares_of_the_lowest_empty_state_percent": {"F 2p": 16, "Ba 5d": 1, "the rest": 83}}, "structure": {"cell": {"a": 7.155, "b": 7.239, "c": 10.155}, "sites": [["Ba", "4e", 0, 0.25, 0.5813], ["Mg", "4c", 0.25, 0.25, 0.25], ["Hg", "4a", 0, 0, 0], ["F", "4e", 0, 0.25, 0.1712], ["F", "4e", 0, 0.25, 0.8651], ["F", "16j", 0.1985, 0.0595, 0.3825]], "relaxed_in": "r²SCAN", "starting_structure": "a calculated one from the Alexandria database"}, "ground_state": {"method": "r²SCAN", "program": "our DFT code", "energy_above_hull_meV_per_atom": 38, "magnetic_order": "none"}, "notes_on_the_results": {"notes": ["The highest energy at which Ba 5p holds most of the states is −8.83 eV, and the next band begins 3.75 eV above that.", "The rest of the states lies in shells that aren't named, such as most elements' outer s, or in no orbital, as between the atoms. At the conduction-band bottom it is so large that the named shells are a poor description. Most metals' empty p shells aren't projected on, so their neighbours' counts and shares take in part of that weight."]}, "run_times": {"this_property": ["Our DFT code, r²SCAN single point with density of states, 2 runs (18 atoms, 5×5×5 k-mesh, 11×11×11 k-mesh for the density of states): 35 to 48 s each on 16 vCPUs.", "Of these, the runs added for the analysis of the shells (methods run: r²SCAN) used 13 vCPU-minutes.", "Of these, the runs added for the analysis of the band edges (methods run: r²SCAN) used 9.3 vCPU-minutes.", "A calculation may also rest on runs that weren't added for it."]}}